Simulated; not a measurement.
{"formula": "Mg3ZrRh4", "space_group": "R-3m", "property": "optical response and colour of a metal", "method": {"name": "r²SCAN", "program": "dft", "known_error": "In our tests on 21 metals, its reflectance near 633 nm missed the measured one by 4 percentage points in the median, but by 19 to 28 in copper, TiN and AuAl₂, and in an earlier test by 38 in VN."}, "notes": ["The spectrum is that of independent particles, without local fields or spin–orbit coupling. The free electrons' damping isn't calculated, but taken as 0.1 eV. The transitions between bands are smeared by 0.1 eV, and their lifetimes, which would smooth peaks and dips, are left out.", "A reflectance is a flat surface's at normal incidence, and the colour is that of its mirror reflection in daylight. They and ε are means over polarisations. The film is free-standing and has that mean ε, and the sunlight is AM1.5G. The sphere is far smaller than the wavelength, and a value for a range is a mean over photon energy.", "The lowest plasmon is taken as the first energy at which ε₁ rises through zero with an ε₂ under 2, or under 5 if that zero is sharp. The strongest peak of energy loss can lie far higher. Over 8 eV ε₁ often grazes zero, so the plasmon can be many eV wide, and another zero could have counted. Its energy hasn't been tested against measurement."], "structure": {"cell": {"a": 4.45, "c": 21.649}, "sites": [["Mg", "3a", 0, 0, 0], ["Mg", "6c", 0, 0, 0.2534], ["Zr", "3b", 0, 0, 0.5], ["Rh", "6c", 0, 0, 0.125], ["Rh", "6c", 0, 0, 0.3762]], "relaxed_in": "r²SCAN", "starting_structure": "a calculated one from the Alexandria database"}, "values": {"unscreened_plasma_energy_of_free_electrons_eV": 5.09, "least_unscreened_plasma_energy_over_polarisations_eV": 4.81, "polarisation_of_plasmon_and_onset": "none, as they are those of the mean ε", "lowest_plasmon_eV": 15.14, "interband_onset_eV": null, "reflectance_percent": {"450 nm": 51, "550 nm": 52, "633 nm": 55, "650 nm": 57}, "permittivity_at_633_nm": {"ε1": -3.8, "ε2": 16}, "interband_ε2": {"0.5 eV": 27, "0.75 eV": 53, "1 eV": 23, "1.25 eV": 20, "1.5 eV": 23, "2 eV": 15, "3 eV": 12, "5 eV": 8.1}, "plasmonic_quality_−ε1/ε2_at_633_nm": 0.24, "colour_CIELAB": {"L*": 77, "a*": 0, "b*": 1, "C*": 1}, "sunlight_absorbed_by_an_opaque_piece_percent": 41, "daylight_through_a_10_nm_film_percent": 27, "width_of_hyperbolic_range_eV": 0.0, "absorption_of_a_small_sphere_in_water_um2_per_um3": {"400 to 700 nm": 18, "700 to 1350 nm": 5.9}, "mean_interband_ε2_from_800_to_2500_nm": 30}, "ground_state": {"method": "r²SCAN", "program": "dft", "energy_above_hull_meV_per_atom": 6, "magnetic_order": "none"}, "notes_on_the_results": {"notes": ["The free electrons' plasma energy is 5.09 eV (5.2 across c and 4.8 along c). The mean ε₁ first rises through zero at 2.12 eV, but with an ε₂ of 15 that is too damped to count as a plasmon. The lowest zero that is sharp, or has little loss, is the plasmon at 15.14 eV.", "Up to 8 eV, the mean ε₂ of the transitions between bands has a local peak of 54 at 0.7 eV. It is already over 1 at 0.3 eV, the lowest energy that is looked at, so no onset is given. A clear window, in which it stays under 1 just above the plasmon, is looked for only where the plasmon lies under 5 eV.", "At 633 nm, depending on the polarisation, it reflects 56% across c and 53% along c, a contrast of 3 points.", "The absorption of a small sphere of it in water has no strong, clear peak between 0.5 and 5 eV, but rises to 65 μm² per μm³ by 5 eV. The sphere's plasmon needs ε₁ near −3.5 and a small ε₂.", "From 2.07 eV to 2.86 eV, ε₁ is negative for one polarisation and positive for another, and that is the widest of several such stretches. But to count as hyperbolic it has to be larger in size than ε₂ in both, and no such range is 0.05 eV wide. Within that stretch it comes nearest at 2.24 eV, where ε is −0.96 + 17i across c and 0.97 + 17i along c.", "The remaining notes are on the crystal's structure and ground state.", "The crystal lies 6 meV per atom above another structure of this formula, one from OQMD in space group P4/mmm."]}, "run_times": {"this_property": ["r²SCAN single point with independent-particle optics (8 atoms, 500 k-points, 119 bands, k·p interpolation between the k-points): 68 s on 4 vCPUs (AMD EPYC)."]}}